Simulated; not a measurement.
{"material": "A free film of monoclinic (P2₁/c) HfO2 with (-111) faces, 6 layers of cations thick, at its crystal's own lattice, bare, doped with 1 × (2 Al for Hf and 1 O vacancy) in the cell", "series": ["A free film of monoclinic (P2₁/c) HfO2 with (-111) faces, 6 layers of cations thick, at its crystal's own lattice, bare, doped with 1 × (a dopant's neutral group) in the cell. What changes is the dopant.", "A free film of a compound in the phase monoclinic (P2₁/c) with (-111) faces, 6 layers of cations thick, at its crystal's own lattice, bare, doped with 1 × (2 Al for the host's cation and 1 O vacancy) in the cell. What changes is the compound.", "A free film of monoclinic (P2₁/c) HfO2 with (-111) faces, 6 layers of cations thick, at its crystal's own lattice, with both faces ended alike, doped with 1 × (2 Al for Hf and 1 O vacancy) in the cell. What changes is the ending.", "A free film of monoclinic (P2₁/c) HfO2 with (-111) faces, 6 layers of cations thick, at its crystal's own lattice, bare, doped with 1 × (2 Al for Hf and 1 O vacancy) in the cell. What changes is the cell, in which a larger one dilutes the dopants.", "A free film of HfO2, 6 layers of cations thick, with 4 in each, at its crystal's own lattice, doped with 1 × (2 Al for Hf and 1 O vacancy) in the cell. What changes is the phase and its face."], "method": "Plane-wave PAW DFT in VASP 6.6.1, with static nuclei and a 600 eV cutoff, on a neutral periodic film of Hf22Al2O47 with 14 Å of vacuum and a dipole correction. It was cut from the crystal's r²SCAN+rVV10 structure (indexed on a cell of 5.087, 5.183 and 5.249 Å at 90.0°, 99.3° and 90.0°), with a face of 6.693 × 7.262 Å at 63.7°. Energies are on a 1×2 k-mesh that is shifted off Γ. Levels are on a 2×2 one with Γ, which can miss a band's edge, and so are HSE06's energies, as differences from r²SCAN+rVV10's. One-shot HSE06 is HSE06's energy and levels on r²SCAN+rVV10's orbitals, without self-consistency. There is no vibrational energy, substrate or electrode. The cell has 24 cation sites, 4 in each layer, so the dopants aren't dilute. At each depth the learned potential PET-MAD, with an electrostatic term of ours, searched their sites and surroundings, from the undoped film's r²SCAN+rVV10 structure. The dopants stay in the named layers of cations, or for an anion beside them, and anything that only balances their charge may lie about a layer further. The middle is only 2 layers under a face's, so it isn't the bulk. It is both central layers, which dopants may share, so the sign of the vacuum's step there can depend on which the search took. r²SCAN+rVV10 relaxed the lowest few, with every atom free and steps from PET-MAD, and the other functionals' values are single points on the lowest that keeps the phase, or failing that the lowest. For the solution energy the undoped film takes up 2 cations of corundum and gives off 2 cations of monoclinic HfO2. By our own mark, a doped film keeps its phase if the bonds of the half of its cations that lie furthest from the dopants are, as vectors, within 0.16 Å of the undoped film's on average.", "known_errors": ["r²SCAN+rVV10's segregation energies, against 4 estimated from annealed surfaces (Y in ZrO2 and Al2O3, Ca in MgO and Mg in Al2O3): 143% off on average (our mark is 50%), and 3 are too large in size; 4 of 4 have the right sign. This missed our marks. Their trends across dopants, and the solution energies, are unchecked.", "The crystals' ionisation energies in HSE06, one-shot or self-consistent, against 9 from photoemission on oxides and GaN: 7% off on average (our mark is 10%), and 3 are too large in size; the changes between them are 71% off (mark 50%), and 24 of 27 go the right way. This missed our marks.", "A search with twice the effort, from another seed, found a lower form, by over 0.05 eV a cell, in 3 of 35 of the dopants' depths that keep their phase. The largest gain was 1.05 eV a cell, or 70% of their mean solution energy.", "In PBEsol, Quantum ESPRESSO's energies for each area differ from VASP's by 1.1% on average, in 82 of our bare films.", "On average over the 348 of our bare HfO2 films that had both, one-shot HSE06 differs from self-consistent HSE06 by 0.3% in the energy for each area, +0.05 eV (+0.6%) in the ionisation energy and +0.13 eV (+2.5%) in the gap.", "Another code, our DFT code, with its own PAW files, puts the polar, antipolar and tetragonal crystals' r²SCAN+rVV10 energies over the monoclinic's within 2.1 meV per cation of VASP's, and within 3.5%.", "A dopant's own empty level may be further off. One-shot gaps are wider than self-consistent ones by 10% in TiO2, 32% in CeO2, and within 5% of them in our other compounds that had both.", "A doped film often has several nearly tied forms, and which is lowest can change the vacuum's step by 1 eV, or as much as its whole size."], "doubts": ["Some of these results are doubtful; see the notes after them."], "thickness_at_the_crystal's_density_nm": 1.88, "segregation_energy_eV_per_Al": {"about": "The film's energy with the dopants there, over that with them in its middle.", "in the top layer": {"r²SCAN+rVV10": -0.756, "r²SCAN": -0.695, "PBEsol": -0.608, "LDA": -0.643, "one-shot HSE06": -0.643, "methods_agree_on_the_sign": "yes"}, "in the second layer": {"r²SCAN+rVV10": -0.429, "r²SCAN": -0.35, "PBEsol": -0.36, "LDA": -0.462, "one-shot HSE06": -0.304, "methods_agree_on_the_sign": "yes"}}, "about_the_edges": "Against the vacuum beside each face. The film's own edges are its last filled and first empty levels, wherever in the film they lie.", "the_undoped_film's_own_edges_eV": {"r²SCAN+rVV10": {"top": {"ionisation_energy": 6.85, "electron_affinity": 2.66}, "bottom": {"ionisation_energy": 6.85, "electron_affinity": 2.66}, "gap": 4.19}, "one-shot HSE06": {"top": {"ionisation_energy": 7.6, "electron_affinity": 2.2}, "bottom": {"ionisation_energy": 7.6, "electron_affinity": 2.19}, "gap": 5.4}}, "about_the_sites": "Coordinations are Hoppe's effective ones, with their weighted bond lengths, and charges are Bader's. A vacancy's place is the undoped film's O site that is left over when the others are paired with the doped film's anions. Those often move so that two or more sites share the vacancy, and another of them, a few Å away, could then as well have been given.", "with_the_dopants": {"in the top layer": {"search": "PET-MAD relaxed 865 starts, of which 0 left the phase, and r²SCAN+rVV10 relaxed 3. Of PET-MAD's starts, 7 came from the forms that like dopants or hosts take. The others ended +0.06 and +0.11 eV from this one.", "r²SCAN+rVV10_change_in_the_bonds_far_from_them_A": 0.01, "that_change_in_each_layer_from_the_top_A": [0.81, 0.12, 0.03, 0.02, 0.01, 0.01], "solution_energy_eV_per_Al": {"r²SCAN+rVV10": 0.862, "r²SCAN": 0.83, "PBEsol": 0.862, "LDA": 0.958, "one-shot HSE06": 0.815, "methods_agree_on_the_sign": "yes"}, "change_from_the_undoped_film_in_the_top's_vacuum_over_the_bottom's_eV": {"r²SCAN+rVV10": 0.17, "r²SCAN": 0.18, "PBEsol": 0.16, "LDA": 0.15}, "the_film's_own_edges_eV": {"r²SCAN+rVV10": {"top": {"ionisation_energy": 7.0, "electron_affinity": 2.84}, "bottom": {"ionisation_energy": 6.83, "electron_affinity": 2.66}, "gap": 4.16}, "one-shot HSE06": {"top": {"ionisation_energy": 7.77, "electron_affinity": 2.37}, "bottom": {"ionisation_energy": 7.59, "electron_affinity": 2.2}, "gap": 5.4}}, "r²SCAN+rVV10_sites": [{"what": "Al", "depth_under_the_top_layer_A": 0.28, "coordination": 4.0, "bond_A": 1.802, "bader_charge_e": 2.48}, {"what": "Al", "depth_under_the_top_layer_A": -0.08, "distances_to_those_before_A": [3.36], "coordination": 4.0, "bond_A": 1.8, "bader_charge_e": 2.48}, {"what": "O vacancy", "depth_under_the_top_layer_A": -1.39, "distances_to_those_before_A": [3.33, 2.15]}]}, "in the second layer": {"search": "PET-MAD relaxed 808 starts, of which 0 left the phase, and r²SCAN+rVV10 relaxed 4. Of PET-MAD's starts, 12 came from the forms that like dopants or hosts take. The others ended +0.06, +0.28 and +0.28 eV from this one.", "r²SCAN+rVV10_change_in_the_bonds_far_from_them_A": 0.07, "that_change_in_each_layer_from_the_top_A": [0.92, 0.59, 0.22, 0.11, 0.06, 0.04], "solution_energy_eV_per_Al": {"r²SCAN+rVV10": 1.189, "r²SCAN": 1.174, "PBEsol": 1.11, "LDA": 1.139, "one-shot HSE06": 1.154, "methods_agree_on_the_sign": "yes"}, "change_from_the_undoped_film_in_the_top's_vacuum_over_the_bottom's_eV": {"r²SCAN+rVV10": -0.26, "r²SCAN": -0.26, "PBEsol": -0.24, "LDA": -0.24}, "the_film's_own_edges_eV": {"r²SCAN+rVV10": {"top": {"ionisation_energy": 6.58, "electron_affinity": 2.3}, "bottom": {"ionisation_energy": 6.84, "electron_affinity": 2.56}, "gap": 4.28}, "one-shot HSE06": {"top": {"ionisation_energy": 7.34, "electron_affinity": 1.84}, "bottom": {"ionisation_energy": 7.6, "electron_affinity": 2.1}, "gap": 5.5}}, "r²SCAN+rVV10_sites": [{"what": "Al", "depth_under_the_top_layer_A": 2.64, "coordination": 5.3, "bond_A": 1.901, "bader_charge_e": 2.52}, {"what": "Al", "depth_under_the_top_layer_A": 2.87, "distances_to_those_before_A": [2.96], "coordination": 4.5, "bond_A": 1.837, "bader_charge_e": 2.51}, {"what": "O vacancy", "depth_under_the_top_layer_A": -0.76, "distances_to_those_before_A": [4.85, 4.64]}]}, "in the middle": {"search": "PET-MAD relaxed 810 starts, of which 9 left the phase, and r²SCAN+rVV10 relaxed 5. Of PET-MAD's starts, 9 came from the forms that like dopants or hosts take. The others ended +0.07, +0.07, +0.19 and +0.30 eV from this one.", "r²SCAN+rVV10_change_in_the_bonds_far_from_them_A": 0.07, "that_change_in_each_layer_from_the_top_A": [0.12, 0.21, 0.6, 0.12, 0.06, 0.04], "solution_energy_eV_per_Al": {"r²SCAN+rVV10": 1.618, "r²SCAN": 1.524, "PBEsol": 1.47, "LDA": 1.601, "one-shot HSE06": 1.458, "methods_agree_on_the_sign": "yes"}, "change_from_the_undoped_film_in_the_top's_vacuum_over_the_bottom's_eV": {"r²SCAN+rVV10": 0.06, "r²SCAN": 0.06, "PBEsol": 0.06, "LDA": 0.06}, "the_film's_own_edges_eV": {"r²SCAN+rVV10": {"top": {"ionisation_energy": 6.87, "electron_affinity": 2.72}, "bottom": {"ionisation_energy": 6.81, "electron_affinity": 2.66}, "gap": 4.14}, "one-shot HSE06": {"top": {"ionisation_energy": 7.62, "electron_affinity": 2.26}, "bottom": {"ionisation_energy": 7.56, "electron_affinity": 2.2}, "gap": 5.36}}, "r²SCAN+rVV10_sites": [{"what": "Al", "depth_under_the_top_layer_A": 6.05, "coordination": 4.5, "bond_A": 1.862, "bader_charge_e": 2.5}, {"what": "Al", "depth_under_the_top_layer_A": 5.83, "distances_to_those_before_A": [3.29], "coordination": 4.9, "bond_A": 1.864, "bader_charge_e": 2.5}, {"what": "O vacancy", "depth_under_the_top_layer_A": 5.92, "distances_to_those_before_A": [2.17, 2.55]}]}}, "r²SCAN+rVV10_structure_with_the_dopants_in_the_top_layer": {"cell_A": [[6.693, 0.0, 0.0], [3.221, 6.509, 0.0], [0.0, 0.0, 31.8]], "fractional_positions": {"O": "0.7571 0.9875 0.7803; 0.4538 0.5468 0.7753; 0.8934 0.4654 0.7570; 0.1146 0.0583 0.7568; 0.4409 0.2173 0.7322; 0.0683 0.7058 0.7229; 0.4641 0.7847 0.7151; 0.7753 0.2386 0.6952; 0.1328 0.3397 0.6815; 0.7184 0.8722 0.6759; 0.3882 0.5167 0.6580; 0.1191 0.8948 0.6495; 0.7949 0.5437 0.6329; 0.3564 0.0647 0.6273; 0.7114 0.1824 0.6159; 0.0902 0.6006 0.5935; 0.4512 0.7176 0.5821; 0.0087 0.2412 0.5764; 0.6911 0.8892 0.5613; 0.4139 0.2659 0.5489; 0.0966 0.9129 0.5346; 0.6572 0.4356 0.5280; 0.0143 0.5583 0.5162; 0.3960 0.9638 0.4954; 0.7534 0.0860 0.4836; 0.3132 0.6110 0.4770; 0.9948 0.2579 0.4629; 0.7183 0.6331 0.4496; 0.4007 0.2806 0.4360; 0.9596 0.8048 0.4291; 0.3172 0.9284 0.4175; 0.6968 0.3345 0.3963; 0.0596 0.4528 0.3849; 0.6154 0.9812 0.3782; 0.3005 0.6250 0.3646; 0.0221 0.0039 0.3511; 0.7082 0.6502 0.3370; 0.2628 0.1759 0.3298; 0.6220 0.2868 0.3179; 0.0095 0.7007 0.2981; 0.3632 0.8289 0.2874; 0.9171 0.3549 0.2808; 0.5930 0.9986 0.2563; 0.3257 0.3619 0.2487; 0.0260 0.0274 0.2372; 0.5597 0.5408 0.2335; 0.9391 0.6708 0.2197", "Hf": "0.7036 0.2745 0.7578; 0.7548 0.7801 0.7423; 0.5034 0.2101 0.6670; 0.0401 0.6537 0.6566; 0.4743 0.7576 0.6513; 0.9840 0.2027 0.6428; 0.8121 0.5787 0.5659; 0.3372 0.0253 0.5581; 0.7684 0.1287 0.5527; 0.2949 0.5771 0.5442; 0.1157 0.9467 0.4671; 0.6406 0.3936 0.4592; 0.0728 0.4975 0.4537; 0.5972 0.9443 0.4455; 0.4185 0.3150 0.3690; 0.9436 0.7641 0.3604; 0.3809 0.8610 0.3542; 0.8988 0.3176 0.3468; 0.2409 0.1333 0.2653; 0.7311 0.6831 0.2647; 0.6800 0.2423 0.2562; 0.1939 0.6858 0.2477", "Al": "0.2585 0.7769 0.7495; 0.1548 0.2706 0.7382"}}, "notes_on_the_results": {"doubts": ["With the dopants in the second layer, the O vacancy has ended at or partly at the top face, so the values there include its own segregation."]}, "run_times": ["a crystal's r²SCAN+rVV10 relaxation in VASP, with steps from PET-MAD (12 atoms): 473 s on 16 vCPUs (AMD EPYC).", "a search of the faces with the learned potential PET-MAD, 2 runs (72 atoms): 205 to 261 s each on 16 vCPUs (AMD EPYC).", "a film's r²SCAN+rVV10 relaxation in VASP, with steps from PET-MAD, 13 runs (71 to 72 atoms): 731 to 1,496 s each on 16 vCPUs (AMD EPYC, Intel Xeon).", "a search of the dopants' sites with the learned potential PET-MAD, 12 runs (71 atoms): 311 to 1,914 s each on 32 vCPUs (AMD EPYC, Intel Xeon).", "a search of the dopants' sites with the learned potential PET-MAD, 7 runs (71 atoms): 27 to 130 s each on 8 vCPUs (AMD EPYC, Intel Xeon).", "a film's single points in VASP, in r²SCAN+rVV10, r²SCAN, PBEsol and the LDA, with Bader's charges by critic2, 4 runs (71 to 72 atoms): 1,076 to 1,807 s each on 16 vCPUs (AMD EPYC, Intel Xeon).", "a film's one-shot HSE06 single point in VASP, after one in r²SCAN+rVV10, 4 runs (71 to 72 atoms): 749 to 1,448 s each on 32 vCPUs (AMD EPYC, Intel Xeon).", "a crystal's single points in VASP, in r²SCAN+rVV10, r²SCAN, PBEsol and the LDA, with Bader's charges by critic2, 2 runs (10 to 12 atoms): 213 to 283 s each on 8 vCPUs (AMD EPYC).", "a crystal's one-shot HSE06 single point in VASP, after one in r²SCAN+rVV10, 3 runs (10 to 12 atoms): 135 to 283 s each on 8 vCPUs (AMD EPYC).", "a crystal's r²SCAN+rVV10 relaxation in VASP, with steps from PET-MAD (10 atoms): 385 s on 8 vCPUs (AMD EPYC).", "a crystal's single points in VASP, in r²SCAN+rVV10, r²SCAN, PBEsol and the LDA, with Bader's charges by critic2 (12 atoms): 176 s on 16 vCPUs (AMD EPYC)."]}